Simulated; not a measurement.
{"formula": "Cu5As", "space_group": "Cmmm", "property": "electric field gradients and quadrupole couplings", "method": {"name": "r²SCAN", "program": "dft", "known_error": "In our tests on 74 crystals, 83 quadrupole couplings of various elements lay typically 10% from the measured ones, and within 25% four times in five, though small ones can be far off."}, "notes": ["The gradients are for atoms at rest. Vzz is the tensor's principal value of largest size. A coupling is the size of eQVzz/h, for the isotope's tabulated quadrupole moment Q (Stone, IAEA, INDC(NDS)-0833, 2021). A site's number counts its element's sites in the structure's order."], "caution": "Some of these results are doubtful; see the notes after them.", "values": {"sites": {"Cu1": {"Vzz_1e21_V_per_m2": -2.07, "asymmetry": 0.17, "Vzz_axis": "along b", "isotope": "63Cu", "quadrupole_coupling_size_MHz": 11.0, "highest_NQR_line_MHz": 5.54}, "Cu2": {"Vzz_1e21_V_per_m2": -1.44, "asymmetry": 0.66, "Vzz_axis": "along a", "isotope": "63Cu", "quadrupole_coupling_size_MHz": 7.64, "highest_NQR_line_MHz": 4.09}, "Cu3": {"Vzz_1e21_V_per_m2": -1.73, "asymmetry": 0.16, "Vzz_axis": "along c", "isotope": "63Cu", "quadrupole_coupling_size_MHz": 9.19, "highest_NQR_line_MHz": 4.62}, "As": {"Vzz_1e21_V_per_m2": 3.54, "asymmetry": 0.21, "isotope": "75As", "quadrupole_coupling_size_MHz": 26.6, "highest_NQR_line_MHz": 13.4}}}, "structure": {"cell": {"a": 3.648, "b": 11.063, "c": 3.652}, "sites": [["Cu", "2a", 0, 0, 0], ["Cu", "4i", 0, 0.3282, 0], ["Cu", "4j", 0, 0.1683, 0.5], ["As", "2c", 0.5, 0, 0.5]], "relaxed_in": "r²SCAN", "starting_structure": "a calculated one from the Alexandria database"}, "ground_state": {"method": "r²SCAN", "program": "dft", "energy_above_hull_meV_per_atom": 34, "magnetic_order": "none"}, "notes_on_the_results": {"notes": ["By Löwdin's projections, Cu1's d orbitals hold 9.76 electrons, and dxy + dx²−y² − (dxz + dyz)/2 − dz² is −0.04, with z along the axis of Vzz; Cu2's d orbitals hold 9.79 electrons, and dxy + dx²−y² − (dxz + dyz)/2 − dz² is −0.02, with z along the axis of Vzz; Cu3's d orbitals hold 9.79 electrons, and dxy + dx²−y² − (dxz + dyz)/2 − dz² is −0.02, with z along the axis of Vzz. These counts move charge from anions to cations, so they compare only between sites with like neighbours, and to about 0.03 electron. A positive imbalance makes Vzz more positive, but uneven p orbitals, which aren't counted, often outweigh it.", "At As, a coarser mesh of k-points may change the gradient by up to a quarter, or by 0.04 × 10²¹ V/m² where it is small."]}, "run_times": {"this_property": ["r²SCAN single point with electric field gradients (6 atoms, 5,346 k-points): 26 s on 16 vCPUs (AMD EPYC).", "r²SCAN single point with electric field gradients (6 atoms, 2,496 k-points): 48 s on 4 vCPUs (AMD EPYC).", "r²SCAN single point (6 atoms, 1,200 k-points): 36 s on 4 vCPUs (AMD EPYC).", "Together these used 13 vCPU-minutes."]}}